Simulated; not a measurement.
{"conductor": "HfN (rock salt)", "boundary": "Σ9 (111)/(-1-15)[1-10] asymmetric tilt boundary", "disorientation_deg": 38.9, "series": ["The resistance of grain boundaries in HfN (rock salt): the misorientation of the (114) twin, on other planes through [1-10]", "The resistance of the Σ9 (111)/(-1-15)[1-10] asymmetric tilt boundary in cubic conductors"], "method": "Landauer transmission at zero bias between two semi-infinite perfect crystals, from plane-wave PAW DFT in our DFT code, in r²SCAN, PBEsol and LAK (the meta-GGA of Lebeda, Aschebrock and Kümmel), all on one structure. The junction's potential comes from a slab of 234 atoms, with about 15 Å or more of each crystal, k-points that span 57 Å or more, Fermi–Dirac occupations at 300 K and no search for lower electronic states. Each crystal's potential comes from a bulk run of its own. The plane waves fade out smoothly around 510 eV in r²SCAN, 480 eV in PBEsol and 570 eV in LAK. The conductance per area, G, is averaged over the electrons' energies at 300 K, with the atoms at rest, and is summed over 387 inequivalent k-points in r²SCAN, which the program refined. With G₁ and G₂ the perfect crystals' ballistic conductances, the specific resistance is 1/G − (1/G₁ + 1/G₂)/2, a formula that takes the arriving electrons' directions to be randomised. 1 fΩ m² is 10⁻¹⁵ Ω m². In r²SCAN, PBEsol and LAK we left out the program's second self-consistent run, at 300 K and on refined k-points.", "structure_found_by": "The clean boundary is flat, ordered and at 0 K. 1,683 trials on interatomic potentials, ranked by the learned potential PET-MAD, proposed its forms, at the crystal's own composition. r²SCAN relaxed the best in a periodic bicrystal, whose boundaries are about 16 Å apart, and this is the lowest that ended soundly, or the simplest that ties with it. It was then set between two perfect crystals at r²SCAN's lattice, which were held at the offset of that bicrystal's grains, and r²SCAN relaxed the 23 Å between them again, in a slab with about 7 Å or more of each.", "tests": "On 15 ordered grain boundaries in 11 conductors, 25 Å of each crystal in the slab changed the resistance by at most 0.5%. Relaxing a region about 10 Å thicker around each of those boundaries changed its resistance by at most 2%. As a second code, SIESTA with TBtrans repeated 200 of our smaller ordered boundaries in PBEsol, on the same structures and by the same formula. Of those, 95 had a guest, and 183 were drawn at random. It gave no result on 2 more. Our DFT code's whole resistance differed from SIESTA's by a median 1.3%, and by at most 20%.", "lab_check": "We found no usable measurement of the resistance of a boundary or fault in such a compound. On elemental metals' clean boundaries this method missed its lab check, as in earlier studies, since real polycrystals resisted up to several times as much.", "doubts": ["Some of these results are doubtful; see the notes after them."], "results": {"r²SCAN": {"specific_resistance_fOhm_m2": 1.85, "conductance_per_fOhm_m2": 0.3666, "perfect_crystal's_ballistic_conductance_per_fOhm_m2": {"lower grain": 1.19, "upper grain": 1.1}, "percent_of_channels_reflected": {"lower grain": 69.1, "upper grain": 66.6}, "percent_that_must_reflect_for_want_of_a_channel_at_the_same_wavevector_of_this_cell": {"lower grain": 12.0, "upper grain": 5.0}, "program's_estimate_of_the_k_sum's_error_in_the_conductance_percent": 0.5}, "PBEsol": {"specific_resistance_fOhm_m2": 1.82, "conductance_per_fOhm_m2": 0.3718, "perfect_crystal's_ballistic_conductance_per_fOhm_m2": {"lower grain": 1.19, "upper grain": 1.1}, "percent_of_channels_reflected": {"lower grain": 68.9, "upper grain": 66.2}, "percent_that_must_reflect_for_want_of_a_channel_at_the_same_wavevector_of_this_cell": {"lower grain": 12.0, "upper grain": 5.0}, "program's_estimate_of_the_k_sum's_error_in_the_conductance_percent": 0.5}, "LAK": {"specific_resistance_fOhm_m2": 1.83, "conductance_per_fOhm_m2": 0.3683, "perfect_crystal's_ballistic_conductance_per_fOhm_m2": {"lower grain": 1.18, "upper grain": 1.09}, "percent_of_channels_reflected": {"lower grain": 68.7, "upper grain": 66.3}, "percent_that_must_reflect_for_want_of_a_channel_at_the_same_wavevector_of_this_cell": {"lower grain": 12.0, "upper grain": 5.0}, "program's_estimate_of_the_k_sum's_error_in_the_conductance_percent": 0.4}, "PBEsol+SOC": {"no_result": "It ran out of memory."}}, "range_across_methods_as_percent_of_their_mean": 1.9, "resistivity_that_one_such_boundary_across_a_line_every_10_nm_would_add_uOhm_cm": {"r²SCAN": 18.5, "PBEsol": 18.2, "LAK": 18.3}, "copper_calculated_likewise": {"boundary": "Σ5 (210)[001] symmetric tilt boundary", "specific_resistance_fOhm_m2": {"r²SCAN": 0.142, "PBEsol": 0.14, "LAK": 0.146}, "this_boundary's_over_that": {"r²SCAN": 13, "PBEsol": 13, "LAK": 13}}, "the_boundary": {"about": "In r²SCAN, for the clean boundary in the periodic bicrystal. A bond joins unlike atoms within 2.83 Å. An atom is disturbed if its neighbours lie, as a root mean square, over a tenth of the shortest bond from their places in either grain.", "lattice_constants_A": [4.525, 4.525, 4.525], "energy_J_m2": 1.705, "excess_volume_A3_per_A2": 0.81, "repeat's_area_A2": 53.2, "the_boundary's_plane_is": "no mirror or glide plane", "disturbed_atoms_per_nm2": 52.6, "net_bonds_missing_per_nm2": 22.6, "shortest_distances_A": {"bicrystal": {"Hf–Hf": 2.97, "Hf–N": 2.1, "N–N": 2.76}, "bulk": {"Hf–Hf": 3.2, "Hf–N": 2.26, "N–N": 3.2}}}, "its_electrons": {"method": "r²SCAN", "percent_reflected_at_0.15_eV_below_the_Fermi_level_at_it_and_0.15_eV_above": [69, 68, 67]}, "structure": {"repeat_in_the_plane_A": [[6.3998, 0.0, 0.0], [1.5999, 8.3136, 0.0]], "lower_crystal": {"fills_the_heights_below_A": 5.579, "vectors_A": [[1.5999, -2.7712, 0.0], [3.1999, 0.0, 0.0], [1.5999, -0.9237, 2.6127]], "atoms_A": [["Hf", 1.6, 2.771, 4.926], ["N", 1.6, 2.771, 8.845]]}, "atoms_between_A": [["N", 6.401, 3.692, 6.213], ["N", 3.199, 3.693, 6.219], ["N", 1.599, 0.92, 6.216], ["N", 4.801, 0.921, 6.215], ["N", 4.799, 6.472, 6.213], ["N", 1.601, 6.472, 6.212], ["Hf", 3.201, 1.843, 7.521], ["Hf", 6.398, 1.847, 7.524], ["Hf", 6.399, 7.391, 7.532], ["Hf", 3.2, 7.389, 7.54], ["Hf", 1.597, 4.622, 7.514], ["Hf", 4.802, 4.621, 7.513], ["N", 1.603, 2.765, 8.836], ["N", 4.797, 2.766, 8.836], ["N", 0.004, 0.011, 8.846], ["N", 3.196, 0.01, 8.845], ["N", 3.199, 5.535, 8.837], ["N", 6.4, 5.534, 8.835], ["Hf", 1.596, 6.473, 10.118], ["Hf", 4.803, 6.473, 10.118], ["Hf", 4.798, 0.909, 10.132], ["Hf", 6.396, 3.684, 10.117], ["Hf", 3.204, 3.696, 10.129], ["Hf", 1.601, 0.919, 10.149], ["N", 1.625, 4.625, 11.419], ["N", 4.775, 4.613, 11.437], ["N", 6.399, 7.399, 11.464], ["N", 3.2, 7.397, 11.466], ["N", 3.201, 1.841, 11.463], ["N", 6.398, 1.842, 11.462], ["Hf", 6.399, 5.507, 12.688], ["Hf", 4.796, 2.772, 12.79], ["Hf", 1.607, 2.814, 12.79], ["Hf", 3.2, 5.586, 12.797], ["Hf", 0.018, 0.003, 12.86], ["Hf", 3.183, 0.0, 12.862], ["N", 1.521, 6.439, 13.905], ["N", 4.878, 6.43, 13.909], ["N", 6.399, 3.711, 14.015], ["N", 1.599, 0.957, 14.04], ["N", 3.202, 3.74, 14.039], ["N", 4.801, 0.886, 14.136], ["Hf", 1.585, 4.741, 15.337], ["Hf", 4.818, 4.733, 15.344], ["Hf", 6.414, 1.887, 15.371], ["Hf", 3.187, 1.898, 15.374], ["Hf", 6.398, 7.237, 15.475], ["N", 1.607, 6.422, 16.671], ["N", 4.792, 6.412, 16.674], ["Hf", 3.202, 7.874, 16.976], ["N", 3.162, 1.218, 17.475], ["N", 6.44, 1.224, 17.478], ["Hf", 4.8, 2.688, 17.928], ["Hf", 1.602, 2.782, 17.931], ["N", 6.397, 4.242, 18.484], ["N", 3.199, 4.257, 18.502], ["Hf", 4.825, 5.751, 18.672], ["Hf", 1.569, 5.774, 18.672], ["N", 3.201, 7.308, 19.132], ["N", 6.397, 7.257, 19.319], ["Hf", 3.223, 0.518, 19.533], ["Hf", 6.377, 0.521, 19.537], ["N", 1.602, 2.038, 20.076], ["N", 4.797, 2.043, 20.09], ["Hf", 3.199, 3.581, 20.561], ["Hf", 6.399, 3.582, 20.565], ["N", 4.799, 5.137, 20.97], ["N", 1.599, 5.136, 20.975], ["Hf", 3.199, 6.665, 21.395], ["Hf", 6.399, 6.649, 21.443], ["N", 1.602, 8.194, 21.801], ["N", 4.796, 8.194, 21.802], ["Hf", 4.799, 1.395, 22.274], ["Hf", 1.599, 1.407, 22.282], ["N", 3.2, 2.946, 22.731], ["N", 6.398, 2.942, 22.737], ["Hf", 1.599, 4.489, 23.174], ["Hf", 4.799, 4.486, 23.173], ["N", 3.2, 6.04, 23.56], ["N", 6.398, 6.026, 23.596], ["Hf", 1.599, 7.568, 24.032], ["Hf", 4.799, 7.569, 24.036], ["N", 1.599, 0.799, 24.444], ["N", 4.799, 0.802, 24.443], ["Hf", 6.398, 2.33, 24.909], ["Hf", 3.2, 2.335, 24.905], ["N", 1.598, 3.871, 25.34], ["N", 4.8, 3.872, 25.343], ["Hf", 6.399, 5.421, 25.753], ["Hf", 3.198, 5.42, 25.757], ["N", 1.599, 6.953, 26.212], ["N", 4.798, 6.951, 26.213], ["Hf", 4.799, 0.183, 26.624], ["Hf", 1.599, 0.183, 26.62], ["N", 6.399, 1.717, 27.098], ["N", 3.198, 1.716, 27.096], ["Hf", 4.797, 3.263, 27.505], ["Hf", 1.601, 3.265, 27.506], ["N", 6.399, 4.8, 27.943], ["N", 3.199, 4.802, 27.943]], "upper_crystal": {"fills_the_heights_above_A": 28.165, "vectors_A": [[3.1999, 0.0, 0.0], [1.5999, 8.3136, 0.0], [0.0, 3.0791, 0.8709]], "atoms_A": [["Hf", -0.001, 2.336, 24.899], ["N", -0.001, -1.359, 26.206]]}}, "notes_on_the_results": {"doubts": ["Few or none of the search's random starts led straight to this form, so a lower one may well exist.", "In the transmission's longer slab r²SCAN leaves a force of 0.27 eV/Å on a relaxed atom."]}, "run_times": ["r²SCAN relaxation between two leads, in our DFT code (162 atoms): 684 s on 32 vCPUs (AMD EPYC 9755).", "r²SCAN transmission in our DFT code (234 atoms): 257 s on one H100.", "PBEsol transmission in our DFT code (234 atoms): 219 s on one H100.", "LAK transmission in our DFT code (234 atoms): 336 s on one H100.", "transmission in our DFT code, with no result as it ran out of memory, 2 runs: 46 to 51 s each on one H100.", "PBEsol+SOC transmission in our DFT code, in which at least one calculation stopped for want of memory, 2 runs: 4 s each on 32 vCPUs (AMD EPYC)."]}